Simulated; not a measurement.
{"series": "The ions of GeMe₄₋ₙ(SMe)ₙ, in the gas", "what_changes": "the number of Me ligands that SMe replaces, n", "about": "These values are gathered from the members' own records, and the series may have further members that aren't given here. A pair of members is compared in the methods that have both. The methods disagree on it if two put it in opposite orders, each by more than any stated margin, and it's otherwise too close to tell if one is within that margin. Signs are counted likewise. A percentage is null where the mean size is within the margin. Agreement between methods doesn't show that they're right.", "quantities": [{"quantity": "the vertical ionisation energy, in eV", "methods_and_checks": ["Single points in PySCF, in a triple-zeta basis with diffuse functions (quadruple zeta for CCSD(T)), on ωB97X-D3(BJ) structures, with a shared spin–orbit shift and, unless the value is vertical, zero-point energy. A member may never have been made. The check that follows covers only the members that are marked as within it. On 58 measured vertical ionisation energies of main-group molecules (all closed-shell, and mostly halides, hydrides and organics), ωB97M-V is off by a mean of 0.14 eV (1.3%), which passes the limit of 3% that was set beforehand, as do its trends."], "members": [{"member": "GeMe4", "ωB97M-V": 10.07, "PBE0-D3(BJ)": 9.83, "r²SCAN-D4": 9.64, "B2GP-PLYP-D3(BJ)": 10.06, "CCSD(T)": 10.24}, {"member": "GeMe3(SMe)", "ωB97M-V": 8.46, "PBE0-D3(BJ)": 8.28, "r²SCAN-D4": 8.2, "B2GP-PLYP-D3(BJ)": 8.41, "CCSD(T)": 8.52}, {"member": "Ge(SMe)4", "ωB97M-V": 8.85, "PBE0-D3(BJ)": 8.38, "r²SCAN-D4": 8.06, "B2GP-PLYP-D3(BJ)": 8.79}], "agreement": {"margin": 0.05, "all methods": {"on_each_member's_sign": {"agree": 3, "disagree": 0}, "on_each_pair's_order": {"agree": 2, "disagree": 1}}, "PBE0-D3(BJ) against ωB97M-V": {"on_each_member's_sign": {"agree": 3, "disagree": 0}, "on_each_pair's_order": {"agree": 3, "disagree": 0}, "mean_difference": -0.297, "mean_absolute_difference_as_percent_of_the_mean_size": 3.3, "mean_absolute_difference_in_changes_between_members_as_percent_of_their_mean_size": 18.0}, "r²SCAN-D4 against ωB97M-V": {"on_each_member's_sign": {"agree": 3, "disagree": 0}, "on_each_pair's_order": {"agree": 2, "disagree": 1}, "mean_difference": -0.493, "mean_absolute_difference_as_percent_of_the_mean_size": 5.4, "mean_absolute_difference_in_changes_between_members_as_percent_of_their_mean_size": 32.9}, "B2GP-PLYP-D3(BJ) against ωB97M-V": {"on_each_member's_sign": {"agree": 3, "disagree": 0}, "on_each_pair's_order": {"agree": 3, "disagree": 0}, "mean_difference": -0.04, "mean_absolute_difference_as_percent_of_the_mean_size": 0.4, "mean_absolute_difference_in_changes_between_members_as_percent_of_their_mean_size": 3.1}, "CCSD(T) against ωB97M-V": {"on_each_member's_sign": {"agree": 2, "disagree": 0}, "on_each_pair's_order": {"agree": 1, "disagree": 0}, "mean_difference": 0.115, "mean_absolute_difference_as_percent_of_the_mean_size": 1.2, "mean_absolute_difference_in_changes_between_members_as_percent_of_their_mean_size": 6.8}}}, {"quantity": "the adiabatic ionisation energy, in eV", "methods_and_checks": ["Single points in PySCF, in a triple-zeta basis with diffuse functions (quadruple zeta for CCSD(T)), on ωB97X-D3(BJ) structures, with a shared spin–orbit shift and, unless the value is vertical, zero-point energy. A member may never have been made. Each ion has the lowest form that any start reached. Other isomers weren't searched for, and may lie lower. The check that follows covers only the members that are marked as within it. On 34 measured adiabatic ionisation energies of main-group molecules (mostly small hydrides, halides and alkyls, and none of Ga, In, Sn or Zn), ωB97M-V is off by a mean of 0.16 eV (1.6%), which passes the limit of 3% that was set beforehand, as do its trends."], "members": [{"member": "GeMe4", "ωB97M-V": 8.99, "PBE0-D3(BJ)": 8.87, "r²SCAN-D4": 8.77, "B2GP-PLYP-D3(BJ)": 8.97, "CCSD(T)": 9.11}, {"member": "GeMe3(SMe)", "ωB97M-V": 8.17, "PBE0-D3(BJ)": 8.03, "r²SCAN-D4": 7.99, "B2GP-PLYP-D3(BJ)": 8.13, "CCSD(T)": 8.26}, {"member": "Ge(SMe)4", "ωB97M-V": 8.23, "PBE0-D3(BJ)": 7.98, "r²SCAN-D4": 7.87, "B2GP-PLYP-D3(BJ)": 8.12}], "agreement": {"margin": 0.05, "all methods": {"on_each_member's_sign": {"agree": 3, "disagree": 0}, "on_each_pair's_order": {"agree": 2, "disagree": 1}}, "PBE0-D3(BJ) against ωB97M-V": {"on_each_member's_sign": {"agree": 3, "disagree": 0}, "on_each_pair's_order": {"agree": 2, "disagree": 0, "too_close_to_tell": 1}, "mean_difference": -0.17, "mean_absolute_difference_as_percent_of_the_mean_size": 2.0, "mean_absolute_difference_in_changes_between_members_as_percent_of_their_mean_size": 15.9}, "r²SCAN-D4 against ωB97M-V": {"on_each_member's_sign": {"agree": 3, "disagree": 0}, "on_each_pair's_order": {"agree": 2, "disagree": 1}, "mean_difference": -0.253, "mean_absolute_difference_as_percent_of_the_mean_size": 3.0, "mean_absolute_difference_in_changes_between_members_as_percent_of_their_mean_size": 22.0}, "B2GP-PLYP-D3(BJ) against ωB97M-V": {"on_each_member's_sign": {"agree": 3, "disagree": 0}, "on_each_pair's_order": {"agree": 2, "disagree": 0, "too_close_to_tell": 1}, "mean_difference": -0.0567, "mean_absolute_difference_as_percent_of_the_mean_size": 0.7, "mean_absolute_difference_in_changes_between_members_as_percent_of_their_mean_size": 11.0}, "CCSD(T) against ωB97M-V": {"on_each_member's_sign": {"agree": 2, "disagree": 0}, "on_each_pair's_order": {"agree": 1, "disagree": 0}, "mean_difference": 0.105, "mean_absolute_difference_as_percent_of_the_mean_size": 1.2, "mean_absolute_difference_in_changes_between_members_as_percent_of_their_mean_size": 3.7}}}, {"quantity": "the peak of the total cross section for ionisation by electrons, in Å²", "methods_and_checks": ["The binary-encounter-Bethe (BEB) model, on PySCF's Hartree–Fock orbitals with its threshold moved to DFT's ionisation energy, or on G₀W₀'s levels from ωB97X-D3(BJ). Both have core potentials beyond Ne. On 13 measured peak cross sections of main-group molecules (etchants, CO2 and halides of Si, Ga, Ge and Sn), BEB on Hartree–Fock's levels is off by a mean of 1.54 Å² (20.6%), and it misses the limits that were set beforehand (20% in values, 50% in their differences, and 85% of those with the right sign). On those 13, BEB on G₀W₀'s levels is off by 22.7%, and misses the limits too. On 7 more (alcohols, oxides of nitrogen and C2H2), which are too few to judge, the two are off by 12.5% and 20.6%, or 16.1% and 19.5% with a rough value for SiMe4."], "members": [{"member": "GeMe4", "BEB on Hartree–Fock's levels": 15.8, "BEB on G₀W₀'s levels": 16.8}, {"member": "GeMe3(SMe)", "BEB on Hartree–Fock's levels": 18.9, "BEB on G₀W₀'s levels": 20.9}, {"member": "Ge(SMe)4", "BEB on Hartree–Fock's levels": 29.9, "BEB on G₀W₀'s levels": 32.8}], "agreement": {"BEB on G₀W₀'s levels against BEB on Hartree–Fock's levels": {"on_each_member's_sign": {"agree": 3, "disagree": 0}, "on_each_pair's_order": {"agree": 3, "disagree": 0}, "mean_difference": 1.97, "mean_absolute_difference_as_percent_of_the_mean_size": 9.1, "mean_absolute_difference_in_changes_between_members_as_percent_of_their_mean_size": 13.5}}}, {"quantity": "the mean static electronic polarisability, in Å³", "methods_and_checks": ["ωB97M-V without its VV10 term, in PySCF, with all electrons in x2c-TZVPPall and diffuse functions. The polarisability is the electronic part alone, from the dipole in small static fields. The check that follows covers only the members that are marked as within it. On 16 measured polarisabilities (of hydrides, halides, three metallocenes and OsO4), ωB97M-V is off by a mean of 0.31 Å³ (3.6%), which passes the limit of 6% that was set beforehand, as do its trends."], "members": [{"member": "GeMe4", "ωB97M-V": 12.4}, {"member": "GeMe3(SMe)", "ωB97M-V": 15.5}, {"member": "Ge(SMe)4", "ωB97M-V": 24.9}]}]}